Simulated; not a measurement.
{"formula": "CaNiPaS4", "space_group": "P2_1/m", "property": "relaxed structure and formation energy", "method": {"name": "r²SCAN", "program": "dft", "known_error": "On compounds of Pa to Cm in our tests, with or without rVV10, it missed over 50 measured formation enthalpies by 0.07 to 0.08 eV per atom and 147 volumes by 2.2% on average. Its competing phases and elements may have used any of our builds. Put on one zero, their energies agreed within 0.13 meV per atom in nine of ten, but about one magnetic run in fifty ended in another state."}, "notes": ["A learned potential took the relaxation's first steps, and DFT finished it. No distortion of lower symmetry was looked for, except any that an order of spins or orbitals brings, so the crystal may be unstable against one.", "The values with spin–orbit coupling rest on a further run, with no atom moved. All the others leave it out. With Pa to Cm we haven't tested the coupling's effect on the formation energy against measurement, and it can differ much between functionals and between programs.", "The hull is built from a list of measured and predicted phases of these elements, in the same method. Most of those were relaxed by a learned potential and then loosely by DFT, which in a few left the potential's cell as it was.", "In our tests the cohesive energies of 22 transition metals missed by 0.4 eV per atom on average, and a compound carries its elements' errors in proportion.", "In our tests the cohesive energies of Th to Cm missed by up to 1 eV per atom.", "The states at the Fermi level are averaged over about 0.1 eV.", "A label such as S1 counts that element's sites, in the structure's order.", "Our list of phases has no other structure of this formula, so none was compared.", "Few compounds of Pa have been made, so a missing competing phase is likelier than usual.", "Protactinium has no stable isotope, so this crystal is radioactive."], "structure": {"cell": {"a": 6.374, "b": 5.793, "c": 7.829, "beta": 106.37}, "sites": [["Ca", "2e", 0.2374, 0.25, 0.4396], ["Ni", "2e", 0.7361, 0.25, 0.8322], ["Pa", "2e", 0.2456, 0.25, 0.9381], ["S", "2e", 0.9327, 0.25, 0.1058], ["S", "2e", 0.9336, 0.25, 0.6341], ["S", "4f", 0.4866, 0.5112, 0.7621]], "relaxed_in": "r²SCAN", "before_relaxation": {"source": "a calculated one from the Alexandria database", "space_group": "P2_1/m", "cell": {"a": 6.427, "b": 5.7, "c": 7.891, "beta": 106.09}, "sites": [["Ca", "2e", 0.2331, 0.25, 0.4382], ["Ni", "2e", 0.7378, 0.25, 0.8335], ["Pa", "2e", 0.2431, 0.25, 0.9384], ["S", "2e", 0.9303, 0.25, 0.1058], ["S", "2e", 0.9347, 0.25, 0.6349], ["S", "4f", 0.4835, 0.5122, 0.7613]]}}, "values": {"formation_energy_eV_per_atom": -1.615, "energy_above_hull_meV_per_atom": 66, "cohesive_energy_eV_per_atom": 5.18, "band_gap_eV": 0.0, "states_at_fermi_level_per_eV_per_atom": 0.22, "unenhanced_sommerfeld_coefficient_mJ_per_K2_per_mol_of_atoms": 0.52, "density_g_per_cm3": 5.49, "volume_Å3_per_atom": 19.81, "magnetic_order": "none", "formation_energy_with_spin_orbit_eV_per_atom": -1.619, "band_gap_with_spin_orbit_eV": 0.0, "states_at_fermi_level_with_spin_orbit_per_eV_per_atom": 0.24, "dimensions_of_bonding": 3, "is_polar": false, "nearest_neighbours_Å": {"Ni–S": 2.15, "Pa–S": 2.64, "Ca–S": 2.78}, "neighbours": {"Ca": "8 S at 2.78 to 3.09 Å", "Ni": "4 S (2 at 2.15, 1 at 2.16 and 1 at 2.26 Å) and 1 Pa at 3.12 Å [NiS₄ tetrahedron, angles 89 to 116°]", "Pa": "8 S at 2.64 to 3.09 Å and 1 Ni at 3.12 Å", "S1": "1 Ni at 2.16 Å, 3 Pa (1 at 2.68 and 2 at 3.09 Å) and 1 Ca at 2.78 Å", "S2": "1 Ni at 2.26 Å, 1 Pa at 2.64 Å and 3 Ca (1 at 2.78 and 2 at 3.09 Å)", "S3": "1 Ni at 2.15 Å, 2 Pa at 2.78 and 2.84 Å and 2 Ca at 2.99 and 3.01 Å"}, "shortest_distances_of_other_pairs_Å": {"Ca–Ni": 3.63, "Ca–Pa": 3.89}, "lowest_mixture_of_other_formulas": [{"formula": "Ni3Pa6S14", "space_group": "P3", "share_of_atoms": 0.411, "formation_energy_eV_per_atom": -1.632, "structure_is_from": "Alexandria"}, {"formula": "CaS", "space_group": "Fm-3m", "share_of_atoms": 0.286, "formation_energy_eV_per_atom": -2.461, "structure_is_from": "the Materials Project"}, {"formula": "NiS", "space_group": "P6_3/mmc", "share_of_atoms": 0.179, "formation_energy_eV_per_atom": -0.486}, {"formula": "Pa2S5", "space_group": "C2/c", "share_of_atoms": 0.125, "formation_energy_eV_per_atom": -1.766, "structure_is_from": "Alexandria"}], "energy_above_that_mixture_meV_per_atom": 66}, "notes_on_the_results": {"notes": ["Through its 8 S, Ca shares faces with 2 Pa, edges with 4 Ca, 3 Ni and 2 Pa, and corners with 2 Ca, 2 Ni and 4 Pa. Through its 4 S, Ni shares edges with 3 Ca and 4 Pa, and corners with 2 Ca. Through its 8 S, Pa shares faces with 2 Ca, edges with 2 Ca, 4 Ni and 4 Pa, and corners with 4 Ca and 2 Pa.", "The formation energy is relative to fcc Ca, ferromagnetic fcc Ni, tetragonal Pa and orthorhombic S₈.", "No lower state came from starting with parallel or opposed spins.", "Its electrons could fill whole bands, but these overlap the next by at least 1.01 eV. r²SCAN puts the filled 5f levels of protactinium too high and the empty ones too low, which can close a gap."]}, "run_times": {"relaxation_and_ground_state": ["The learned potential PET-OMat, first guess at the structure, which DFT may not use (14 atoms): 9 s on 4 vCPUs (AMD EPYC).", "r²SCAN single point, 4 runs (14 atoms): from 17 s to 24 s (both of those: 120 k-points, light settings) on 4 vCPUs (Intel Xeon), summing to 83 s.", "r²SCAN single point, 9 runs: from 14 s (14 atoms, 120 k-points, spin-polarised, light settings) to 44 s (28 atoms, 60 k-points, spin-polarised, light settings) on 16 vCPUs, summing to 3.9 min.", "r²SCAN relaxation (14 atoms, 150 k-points, 6 steps): 51 s on 16 vCPUs (Intel Xeon).", "r²SCAN single point with band energies (14 atoms, 160 k-points, bands at 256 k-points): 25 s on 16 vCPUs (Intel Xeon).", "r²SCAN single point with density of states (14 atoms, 72 k-points, 576-point k-mesh for the density of states): 7 s on 16 vCPUs (AMD EPYC).", "r²SCAN+SOC single point with density of states (14 atoms, 72 k-points, 576-point k-mesh for the density of states): 2.0 min on 16 vCPUs (Intel Xeon).", "Together these used 2.1 vCPU-hours."]}}